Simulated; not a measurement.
{"property": "how strain changes a point defect's energies", "host": "fluorite-type CoSi2", "formula": "CoSi2", "defect": "Pd on a site of Co", "symbol": "Pd_Co", "method": "Plane-wave PAW DFT, in a supercell of 96 sites with 6×6×6 k-points, Methfessel–Paxton smearing of 0.2 eV and the defect's own symmetry, at 0 K and without vibrations, dispersion or spin–orbit coupling. It started on that site and was rattled and relaxed, and no other site was searched. PBEsol relaxed the atoms to 0.005 eV/Å without strain, and to 0.01 at each strain of the series. r²SCAN and RPBE each moved the atoms again, without strain. Each method has its own lattice and elastic constants, and its cutoff's middle is 390 eV in PBEsol, 570 eV in r²SCAN and 390 eV in RPBE. Each relaxed cell was searched for lower electronic states of that symmetry. A strained one starts from the unstrained structure and magnetic order, so another form may come lower under strain. Dipoles come from the stress less the perfect supercell's, averaged over the defect's own symmetry.", "known_error": "On about 4×4×4 k-points the main method (PBEsol, or RPBE in Fe, Co and Ni) missed 63 measured volumes of solutes and vacancies in elemental metals by just over 25% of their mean size on average, with every clear sign right, which narrowly fails a mark that was set beforehand. It was worst in iron and for both vacancies that were checked, whose contractions came out about twice the measured ones. No compound was checked. The series' departures from straight lines depend on the k-mesh, and are unsure.", "definitions": "Strain and stress are positive in tension. The conventional cell's a lies along x and its b in the plane of x and y, and tensors are listed as xx, yy, zz, yz, xz and xy. The elastic dipole is minus the formation energy's slope in the strain, with the atoms' chemical potentials fixed. The relaxation volume is that energy's slope in the pressure, where 1 Å³ is 6.24 meV/GPa. It's the crystal's change of volume at a fixed number of sites. An atom's listed neighbours are only its nearest, and may leave out bonds that are over about a tenth longer. Under biaxial strain the crystal is a film on the named plane with a free face, and under uniaxial stress a bar along the named direction with free sides, both by linear elasticity.", "notes": [], "host_crystal": {"space_group": "Fm-3m", "a_b_c_Å": {"PBEsol": [5.312, 5.312, 5.312], "r²SCAN": [5.315, 5.315, 5.315], "RPBE": [5.391, 5.391, 5.391]}, "volume_per_atom_Å3": {"PBEsol": 12.49, "r²SCAN": 12.51, "RPBE": 13.05}, "bulk_modulus_GPa": {"PBEsol": 194, "r²SCAN": 197, "RPBE": 171}, "elastic_constants_in_PBEsol_GPa": {"C11": 263, "C12": 160, "C44": 96}}, "structure_in_PBEsol": {"point_group_within_0.04_Å": "m-3m", "in_words": "One Pd has 8 Si at 2.44 Å, and lies on a site of Co, which in the perfect crystal has 8 neighbours at a mean 2.30 Å.", "nearest_atoms_Å": ["Pd 0.00 0.00 0.00", "Si 1.41 1.41 1.41", "Si -1.41 -1.41 -1.41", "Si 1.41 1.41 -1.41", "Si 1.41 -1.41 1.41", "Si -1.41 1.41 -1.41", "Si 1.41 -1.41 -1.41", "Si -1.41 -1.41 1.41", "Si -1.41 1.41 1.41"]}, "Bader_charges_and_volumes_in_PBEsol": "Pd -1.49 e and 18.9 Å³; the perfect host's Co -1.17 e and 13.5 Å³; the perfect host's Si +0.58 e and 12.0 Å³", "elastic_dipole_eV": {"PBEsol": [9.9, 9.9, 9.9, 0.0, 0.0, 0.0], "r²SCAN": [10.2, 10.2, 10.2, 0.0, 0.0, 0.0], "RPBE": [9.2, 9.2, 9.2, 0.0, 0.0, 0.0]}, "relaxation_volume_Å3": {"PBEsol": 8.1, "r²SCAN": 8.3, "RPBE": 8.6}, "slopes_of_the_formation_energy": {"meV_per_%_of_biaxial_strain": {"(0 0 1)": {"PBEsol": -77, "r²SCAN": -82, "RPBE": -69}}, "meV_per_%_of_strain_under_uniaxial_stress": {"[1 0 0]": {"PBEsol": -24, "r²SCAN": -26, "RPBE": -21}}}, "agreement_of_the_methods": "Each of the defect's volumes and slopes has 3 methods. Of the 3 that aren't close to zero, they agree on every sign, and their range is a median 16% of the largest size.", "series_in_PBEsol": {"hydrostatic_pressure": {"volume_change_%": [-1.5, 0.0, 1.5], "pressure_GPa": [3.02, 0.0, -2.81], "defect": {"change_in_formation_energy_meV": [151, 0, -145], "mean_distance_from_Pd_to_its_8_nearest_Si_Å": [2.427, 2.439, 2.451]}}, "biaxial_strain_on_(0 0 1)": {"strain_%": [-2.0, -1.0, 0.0, 1.0, 2.0], "stress_GPa": [-4.57, -2.27, 0.0, 2.28, 4.63], "volume_change_per_unit_strain": 0.78, "defect": {"change_in_formation_energy_meV": [132, 71, 0, -82, -177], "mean_distance_from_Pd_to_its_8_nearest_Si_Å": [2.429, 2.433, 2.439, 2.447, 2.457]}}, "uniaxial_stress_along_[1 0 0]": {"strain_%": [-1.0, 0.0, 1.0], "stress_GPa": [-1.47, 0.0, 1.36], "volume_change_per_unit_strain": 0.24, "defect": {"change_in_formation_energy_meV": [21, 0, -26], "mean_distance_from_Pd_to_its_8_nearest_Si_Å": [2.438, 2.439, 2.442]}}}, "run_times": ["PBEsol relaxation, in the DFT code (96 atoms): 20 s on 16 vCPUs (AMD EPYC).", "PBEsol relaxation and search for lower states of the perfect supercell, in the DFT code (96 atoms): 55 s on 16 vCPUs (AMD EPYC).", "PBEsol relaxation and search for lower states, in the DFT code (96 atoms): 163 s on 16 vCPUs (Intel Xeon).", "PBEsol relaxations and searches for lower states under strain of the perfect supercell, in the DFT code, 3 runs (96 atoms): 101 to 382 s each on 16 vCPUs (AMD EPYC).", "PBEsol relaxations and searches for lower states under strain, in the DFT code, 3 runs (96 atoms): 238 to 561 s each on 16 vCPUs (AMD EPYC, Intel Xeon).", "r²SCAN relaxation and search for lower states of the perfect supercell, in the DFT code (96 atoms): 144 s on 16 vCPUs (AMD EPYC).", "r²SCAN relaxation and search for lower states, in the DFT code (96 atoms): 514 s on 16 vCPUs (Intel Xeon).", "RPBE relaxation and search for lower states of the perfect supercell, in the DFT code (96 atoms): 84 s on 16 vCPUs (AMD EPYC).", "RPBE relaxation and search for lower states, in the DFT code (96 atoms): 160 s on 16 vCPUs (AMD EPYC)."]}